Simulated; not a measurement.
{"formula": "La2Zr3Sn4", "space_group": "P2_1/c", "property": "Mössbauer parameters", "of": {"nucleus": "119Sn"}, "method": {"name": "r²SCAN", "program": "dft", "known_error": "In our tests its isomer shifts missed 27 measured ones by 0.12 mm/s on average, and its splittings were typically a quarter off, and too large for tin(II)."}, "notes": ["The parameters are for atoms at rest. Velocities are for the γ ray of 23.87 keV. The splitting has the sign of eQVzz, for the excited level's tabulated quadrupole moment Q of −132 mb (Stone, IAEA, INDC(NDS)-0833, 2021). A site's number counts its element's sites in the structure's order.", "The hyperfine field rests on the calculated magnetic order, leaves out its orbital and dipolar parts, and isn't given as a value. At Sb in Pd₂MnSb it was 15% too large (Phys. Rev. C 13, OSTI 7362589).", "The isomer shift is against CaSnO₃ or SnO₂, from the density at the nucleus by a straight line that is fitted to the measured shifts of 27 sites. How well it ranks similar crystals hasn't been tested.", "Spin–orbit coupling is left out, which can move the gradients at and beside Sn. In our tests it moved some heavy elements' by next to nothing, and Bi's in Bi₂Se₃ by over half.", "The gradients are those of the magnetic state, whose order, uneven filling of the orbitals or slight distortion can give a site a gradient or an asymmetry that the structure's symmetry forbids."], "caution": "The crystal's structure or ground state is in some doubt; see the notes after the results.", "values": {"sites": {"Sn1": {"isomer_shift_mm_per_s": 1.78, "quadrupole_splitting_mm_per_s": -0.96, "Vzz_1e21_V_per_m2": 11.4, "asymmetry": 0.35, "Vzz_axis": "at 54° to its shortest bond (to Zr)", "contact_hyperfine_field_T": null}, "Sn2": {"isomer_shift_mm_per_s": 1.82, "quadrupole_splitting_mm_per_s": -0.94, "Vzz_1e21_V_per_m2": 11.1, "asymmetry": 0.41, "Vzz_axis": "towards a neighbouring Sn", "contact_hyperfine_field_T": null}}, "mean_isomer_shift_mm_per_s": 1.8}, "structure": {"cell": {"a": 8.02, "b": 8.011, "c": 7.894, "beta": 110}, "sites": [["La", "4e", 0.3133, 0.1688, 0.4416], ["Zr", "2a", 0, 0, 0], ["Zr", "4e", 0.2444, 0.6675, 0.2521], ["Sn", "4e", 0.0053, 0.1356, 0.6386], ["Sn", "4e", 0.4108, 0.5434, 0.6415]], "relaxed_in": "r²SCAN", "starting_structure": "a guess, made by putting other elements into another crystal's structure, and relaxing or resizing it with learned potentials"}, "ground_state": {"method": "r²SCAN", "program": "dft", "energy_above_hull_meV_per_atom": 0, "magnetic_order": "ferromagnetic"}, "notes_on_the_results": {"notes": ["At Sn1 the calculation gives a contact hyperfine field of −12.1 T, counted as positive along the crystal's net spin moment.", "At Sn2 the calculation gives a contact hyperfine field of −11.2 T, counted as positive along the crystal's net spin moment.", "By Löwdin's projections, Sn1's valence shell holds 1.34 s and 3.09 p electrons, of which the p orbital along the axis of Vzz holds 0.92 electrons, and the two across it 1.09 each on average; Sn2's valence shell holds 1.36 s and 3.11 p electrons, of which the p orbital along the axis of Vzz holds 0.93 electrons, and the two across it 1.09 each on average. These counts move charge from anions to cations, so they compare only between sites with like neighbours, and to about 0.03 electron. In our tests an imbalance of under 0.2 electron followed the gradient poorly. In a few test crystals an s electron was worth about +3.6 mm/s of shift, and a p electron −0.4.", "The remaining notes are on the crystal's structure and ground state.", "DFT often gives a metal weak moments that the real one lacks, so this one's may not be real."]}, "run_times": {"this_property": ["r²SCAN single point with electric field gradients, 2 runs (18 atoms, spin-polarised): 2.2 min (180 k-points) and 4.3 min (392 k-points) on 16 vCPUs (AMD EPYC).", "r²SCAN single point (18 atoms, 192 k-points, spin-polarised): 2.8 min on 16 vCPUs (AMD EPYC).", "Together these used 2.5 vCPU-hours."]}}